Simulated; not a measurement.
{"step": "TaF2* + H* → TaF* + HF*", "face": "Al₃Ta(110)", "about": "Part of a network of reactions for the thermal atomic layer deposition of Al3Ta on itself. The slab was cut from the crystal at rev-vdW-DF2's lattice (a = 3.846, c = 8.550 Å), and is 8.1 Å thick, with its lowest 57% of atoms held and Al outermost. In rev-vdW-DF2 it had the lowest surface energy of 23 endings of 9 low-index faces that aren't polar, each in its smallest cell, at chemical potentials midway between those of the film's equilibria with its two neighbouring solids. In rev-vdW-DF2's tests of this slab with Cl, CO and an adatom, a finer k-mesh than the energies' moved an energy of adsorption by up to 0.01 eV (0.7%), a wider cell (where the site was the same) by 0.01 eV (0.6%), and more held layers by 0.04 eV (2.3%), where the percentages are of those energies' mean size.", "method": "Plane-wave PAW DFT in our DFT code. rev-vdW-DF2 made the structures and vibrations, from starts that learned potentials proposed, and r²SCAN+rVV10, optB88-vdW and RPBE are single points on those structures. optB88-vdW is close kin to rev-vdW-DF2, so their agreement shows little, and RPBE has no dispersion, so it binds large fragments too weakly. A star marks what is adsorbed. Each fragment is alone in its cell on a clean face, where a film that grows is crowded and rough. Energies are electronic, with no zero-point energy unless they say so. The slab is Al66Ta18, with its lowest 48 atoms held, in a cell of 1.40 nm² by 25 Å, with a dipole correction. Its k-mesh is 2×2 shifted for structures and 3×3 for energies, which are extrapolated from a Gaussian smearing of 0.2 eV. Each energy had a search for lower electronic states. rev-vdW-DF2's also tested for a magnet, and the other methods have spin only where it found one. Wavenumbers are with the slab held still, so by the reduced mass the stretch of a bond to one of its atoms is too low, by up to about half where that atom is much the lighter. Reactants and products are each at their lowest found, and apart, from runs that aren't among those timed here. Atoms count as bonded within 1.22 times the sum of their covalent radii plus 0.1 Å, and hollows of different stacking aren't told apart.", "search": "The learned potential PET-MAD began 36 scans and 80 guesses with the bonds half made, and refined the lowest. Another learned potential climbed from 32 copies of the lowest tops. DFT tried 2 of the lowest paths, and a lower one may exist. Moves between sites and conformers are taken to be faster than the step. One calculator jumped between all these structures, which is the likely cause of any warning on its trajectory's energy.", "known_errors": ["Against 15 barriers of small molecules on Ru, Rh, Ir and NiAl, derived from measurements (three are those of functionals that match molecular beams, one of them RPBE), the mean absolute error was 0.41 eV (46% of the mean size) in rev-vdW-DF2, 0.50 (55%) in r²SCAN+rVV10, 0.35 (39%) in optB88-vdW and 0.16 (18%) in RPBE. On average rev-vdW-DF2 put the 7 from the gas 0.56 eV (77%) too low, the 5 splittings on the surface 0.29 eV (31%) too low and the 3 recombinations 0.28 eV (22%) too high. In rev-vdW-DF2, 29 differences between them of over 0.2 eV (0.87 on average) were 58% off, and 86% had the right sign. So rev-vdW-DF2 missed our pass mark (0.2 eV and 25%, with differences under 50% off and 85% right in sign). RPBE met it. Trends between faces are barely tested. No measured case had a halogen, a precursor or a large ligand, or was on Mo or a silicide.", "In all 26 whole reactions that were checked against tabulated enthalpies (of metal halides, carbonyls and RuO₄), all four methods put the way from the gaseous precursor to the film too far uphill, by a mean 1.6 to 1.9 eV a molecule (47% to 57% of the mean size). Their spread doesn't show this error, and how it's shared among the steps is unknown.", "A random 162 steps were searched again on PET-MAD alone, about three times as hard and from another seed. In rev-vdW-DF2 its top was over 0.1 eV lower (about 14% of a typical barrier) in 24, and that much higher in 11. Only 10 of the lower ones were converged saddles that lead to the products, and those were at most 0.5 eV lower.", "As a test of the program alone, VASP made r²SCAN+rVV10 single points on the same structures for 1099 steps of smaller fragments without spin. Its barriers differed from our DFT code's by a mean 0.004 eV (0.6% of their mean size), and by at most 0.03."], "outcome": "The top is a saddle that was converged on DFT's forces, with a negative curvature along its mode. DFT relaxations from its two sides gave the structures before and after it. Those could stop at 0.05 eV/Å, so either may be a shelf and no true minimum. It's the highest point of a path of several stages, not all of which DFT followed.", "top_above_the_reactants_eV": {"rev-vdW-DF2": 1.82, "r²SCAN+rVV10": 1.9, "optB88-vdW": 1.93, "RPBE": 1.93, "range": "0.11 eV, 6% of their mean size (0.11 eV without RPBE)"}, "reaction_energy_eV": {"rev-vdW-DF2": 1.55, "r²SCAN+rVV10": 1.63, "optB88-vdW": 1.62, "RPBE": 1.3, "range": "0.33 eV, 22% of their mean size (0.08 eV without RPBE)", "signs": "agree"}, "rates": {"about": "By transition-state theory, at kT/h over the highest in free energy of the top and the two sides, with no tunnelling, diffusion or count of equivalent paths. Where two fragments meet, a constant is per site, and is to be multiplied by both coverages. The adsorbate's atoms vibrate harmonically on a rigid slab, with imaginary modes and those under 50 cm⁻¹ raised to that, which understates the entropy of what is loosely bound.", "°C": [200, 300, 400], "forward": {"rev-vdW-DF2_zero_point_change_to_the_top_eV": -0.09, "rev-vdW-DF2_prefactor_over_the_top_at_300_°C_per_s": "9.0e+12", "log10_rate_constant_per_s": {"rev-vdW-DF2": [-5.6, -2.3, 0.0], "r²SCAN+rVV10": [-6.4, -3.0, -0.5], "optB88-vdW": [-6.7, -3.2, -0.8], "RPBE": [-6.8, -3.3, -0.8], "range": [1.2, 1.0, 0.8], "range_without_RPBE": [1.1, 0.9, 0.8]}}, "backward": {"rev-vdW-DF2_zero_point_change_to_the_top_eV": -0.16, "rev-vdW-DF2_prefactor_over_the_top_at_300_°C_per_s": "3.6e+11", "log10_rate_constant_per_s": {"rev-vdW-DF2": [10.3, 10.5, 10.7], "r²SCAN+rVV10": [10.3, 10.5, 10.7], "optB88-vdW": [9.9, 10.2, 10.4], "RPBE": [6.5, 7.4, 8.0], "range": [3.8, 3.1, 2.7], "range_without_RPBE": [0.4, 0.3, 0.3]}}}, "in_rev-vdW-DF2": {"apart": {"TaF2*": "Ta to 5 Al and 1 Ta", "H*": "H to 2 Al", "TaF*": "Ta to 5 Al", "HF*": "no bond to the slab"}, "along_the_path": {"before": {"eV_against_the_top_on_the_structures_mesh": -1.65, "parting_Ta1–F3_Å": 1.9, "forming_F3–H4_Å": 3.31, "bonded": "Ta to 5 Al and 1 Ta; H to 1 Al and 1 Ta"}, "top": {"eV_against_the_top_on_the_structures_mesh": 0.0, "parting_Ta1–F3_Å": 2.17, "forming_F3–H4_Å": 1.19, "bonded": "Ta to 5 Al and 1 Ta"}, "after": {"eV_against_the_top_on_the_structures_mesh": -0.23, "parting_Ta1–F3_Å": 2.4, "forming_F3–H4_Å": 0.97, "bonded": "Ta to 5 Al and 1 Ta"}}, "at_the_top": {"bonds_to_the_slab_Å": {"Ta1–Al(s)": [2.66, 2.66, 3.05, 3.34, 3.35], "Ta1–Ta(s)": [2.73]}, "own_bonds_Å": {"Ta1–F2": 1.9, "Ta1–F3": 2.17, "F3–H4": 1.19}, "bader_charge_e": -0.77, "bader_charges_e": {"Ta1": 0.41, "F2": -0.68, "F3": -0.74, "H4": 0.24}, "work_function_eV": {"clean": 4.01, "with_it": 4.2}, "d_band_centre_of_the_bonded_atoms_when_clean_eV": 0.47, "largest_move_of_a_slab_atom_Å": 0.22, "wavenumbers_cm-1": "1049i 45 84 107 121 138 144 207 382 392 607 733", "structure_Å": "Ta1 0.00 0.00 1.30; F2 -1.38 0.00 2.61; F3 2.08 0.00 1.89; H4 2.79 0.00 0.93; Ta(s) -0.91 0.00 -1.27; Al(s) 1.78 0.00 -1.17; Al(s) -2.24 2.13 0.01; Al(s) 0.50 -2.32 0.10; Al(s) 0.50 2.32 0.10; Al(s) -2.24 -2.13 0.01"}}, "run_times": ["a search for a fragment's poses with the learned potential PET-MAD (87 atoms): 699 s on 16 vCPUs (Intel Xeon).", "a search for a step's saddles with the learned potential PET-MAD (88 atoms): 2,689 s on 16 vCPUs (AMD EPYC).", "rev-vdW-DF2 search for a saddle and its ends in our DFT code, with the learned potential PET-MAD choosing the steps (88 atoms): 1,767 s on 16 vCPUs (Intel Xeon).", "rev-vdW-DF2 relaxation of a slab in our DFT code (84 atoms): 35 s on 16 vCPUs (AMD EPYC).", "rev-vdW-DF2 single point on a slab in our DFT code, with a search for lower electronic states, 3 runs (84 to 88 atoms): 18 to 240 s each on 16 vCPUs (AMD EPYC).", "r²SCAN+rVV10 single point on a slab in our DFT code, with a search for lower electronic states, 2 runs (84 to 88 atoms): 126 to 551 s each on 16 vCPUs (AMD EPYC, Intel Xeon).", "optB88-vdW single point on a slab in our DFT code, with a search for lower electronic states, 2 runs (84 to 88 atoms): 29 to 81 s each on 16 vCPUs (AMD EPYC, Intel Xeon).", "RPBE single point on a slab in our DFT code, with a search for lower electronic states, 2 runs (84 to 88 atoms): 28 to 43 s each on 16 vCPUs (AMD EPYC).", "searches for saddles and their ends with a learned potential, and not DFT (88 atoms): 24 s on one shared H100.", "rev-vdW-DF2 force constants of an adsorbate by finite differences in our DFT code (88 atoms): 1,030 s on 16 vCPUs (Intel Xeon)."]}